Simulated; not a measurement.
{"formula": "Ga2TeSe2", "space_group": "I4_1md", "property": "surface energy and band edges", "of": {"face": "(1 1 0)", "termination": "half a plane of Se, with Ga at 0.13 Å beneath it as cut"}, "method": {"name": "r²SCAN+rVV10 on a slab, with HSE06 for the band edges that are marked so", "program": "dft", "known_error": "In our tests on ten faces, ionisation energies were on average 0.4 eV off in HSE06 and 0.8 in r²SCAN, and up to 1.1 and 1.7 too low (MgO), and seven faces' affinities 0.3 and 0.4 eV off on average, and up to 0.9 and 1.2; the surface energy is untested."}, "notes": ["The cut leaves half of one plane on each side, and a face that ends in a whole plane can have very different values.", "The cut breaks 3.6 Ga–Se (2.41 Å) and 3.6 Ga–Te (2.57 Å) bonds per nm², for the two new faces together.", "The slab is bare and stoichiometric. A learned potential (PET-OMat) chose its cut and starting positions, from which r²SCAN+rVV10 relaxed it, with its middle held. A reconstruction may have been missed.", "The remaining notes are on the crystal's structure and ground state.", "The gap in r²SCAN+rVV10 is typically 20 to 30% too narrow, by our tests.", "With spin–orbit coupling a gap in r²SCAN+rVV10 is usually too narrow, so it needn't be nearer the real one than the gap without."], "caution": "Some of these results are doubtful; see the notes after them.", "values": {"surface_energy_J_per_m2": 0.54, "ionisation_energy_eV": 5.64, "electron_affinity_eV": 3.62, "ionisation_energy_hse06_eV": 5.87, "electron_affinity_hse06_eV": 3.35, "gap_at_face_eV": 2.02, "tensile_surface_stress_averaged_over_directions_N_per_m": 0.0, "outer_atoms_move_out_from_slab_middle_A": {"Se": 0.03}}, "structure": {"cell": {"a": 7.279, "c": 10.672}, "sites": [["Ga", "8b", 0, 0.2252, 0], ["Te", "4a", 0, 0, 0.5994], ["Se", "8b", 0, 0.2497, 0.2256]], "relaxed_in": "r²SCAN+rVV10", "starting_structure": "a calculated one from the Materials Project", "slab": {"atoms": 40, "thickness_A": 20.6, "surface_cell": {"a": 7.41, "b": 7.41, "gamma": 92.1}}}, "ground_state": {"method": "r²SCAN+rVV10", "program": "dft", "energy_above_hull_meV_per_atom": 0, "magnetic_order": "none"}, "notes_on_the_results": {"notes": ["Relaxing forms new Ga–Te bonds of 2.51 Å in place of severed ones.", "It moves Ga atoms by up to 2.5 Å, so the values are of a face that has rearranged, and may no longer end as it was cut.", "The values leave out spin–orbit coupling, which takes the crystal's gap from 2.02 to 1.85 eV, and can move both band edges."]}, "run_times": {"this_property": ["The learned potential PET-OMat, first guess at the structure, which DFT may not use (10 atoms): 10 s on 4 vCPUs (AMD EPYC).", "The learned potential PET-OMat, screening and relaxations of candidate slabs, 3 runs (at most 128 atoms): from 1.8 min (1 face) to 11 min (12 faces) on 16 vCPUs, summing to 15 min.", "r²SCAN+rVV10 single point, 7 runs: from 24 s (10 atoms, 45 k-points) to 4.4 min (10 atoms, 704 k-points) on 4 vCPUs, summing to 9.6 min.", "r²SCAN+rVV10 single point, 4 runs: from 94 s (80 atoms, 6 k-points, cell with vacuum) to 23 min (80 atoms, 40 k-points, cell with vacuum) on 16 vCPUs, summing to 35 min.", "r²SCAN+rVV10 relaxation in a fixed cell, 6 runs (cell with vacuum): from 2.6 min (60 atoms, 6 k-points, 8 steps) to 7.7 min (80 atoms, 15 k-points, 9 steps) on 16 vCPUs (AMD EPYC), summing to 28 min.", "r²SCAN+rVV10 single point, 12 runs: from 25 s (40 atoms, 9 k-points, cell with vacuum) to 6.3 min (80 atoms, 40 k-points, cell with vacuum) on 16 vCPUs (AMD EPYC), summing to 31 min.", "r²SCAN+rVV10 single point, 3 runs: from 17 s (10 atoms, 45 k-points) to 35 s (20 atoms, 30 k-points) on 4 vCPUs (AMD EPYC), summing to 81 s.", "r²SCAN+rVV10 single point with band energies, 2 runs (cell with vacuum): 73 s (40 atoms, 9 k-points, bands at 20 k-points) and 9.1 min (80 atoms, 40 k-points, bands at 17 k-points) on 16 vCPUs (AMD EPYC).", "r²SCAN+rVV10 single point with band energies (10 atoms, 75 k-points, bands at 1 k-point): 11 s on 4 vCPUs (AMD EPYC).", "HSE06 single point with band energies (10 atoms, 75 k-points, bands at 1 k-point): 30 s on 16 vCPUs (AMD EPYC).", "HSE06 single point, 3 runs (cell with vacuum): from 52 s (30 atoms, 4 k-points) to 12 min (60 atoms, 6 k-points) on 16 vCPUs (AMD EPYC), summing to 25 min.", "r²SCAN+rVV10 relaxation in a fixed cell (30 atoms, 9 k-points, cell with vacuum, 5 steps): 1.9 min on 4 vCPUs (AMD EPYC 9R45).", "r²SCAN+rVV10 relaxation in a fixed cell (40 atoms, 9 k-points, cell with vacuum, 6 steps): 51 s on 16 vCPUs (AMD EPYC).", "r²SCAN+rVV10 single point with band energies (10 atoms, 3×3×3 k-mesh, bands at 1 k-point): 5 s on 4 vCPUs (AMD EPYC 9R45).", "Together these used 39 vCPU-hours.", "These runs were for 5 cuts of its faces together."]}}